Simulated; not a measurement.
{"formula": "Cu2GeO3", "space_group": "Imm2", "property": "dielectric response", "method": {"name": "r²SCAN perturbation theory, at 0 K", "program": "dft", "known_error": "In our tests against measurements, in r²SCAN, electronic permittivities were typically 5% off (81 crystals)."}, "notes": ["HSE06, or a U, can also open a gap in a crystal that is really a metal, and an insulator's response then doesn't apply to it.", "The remaining notes are on the crystal's structure and ground state.", "r²SCAN binds monovalent Cu in oxides too weakly against divalent Cu and the metal, by about 0.1 eV for each Cu atom in our test against measurement. So it makes Cu₂O unstable against CuO and Cu, though the real one is stable.", "r²SCAN puts Cu's and Ag's filled d levels too high, so such a compound's gap is typically 0.8 to 1.5 eV too narrow, and can close."], "caution": "Some of these results are doubtful; see the notes after them.", "values": {"static_permittivity": null, "electronic_permittivity": null, "ionic_permittivity": null, "refractive_index": null, "principal_refractive_indices": null, "birefringence": null, "reflectance_below_the_gap": null, "electronic_polarisability_Å3_per_formula_unit": null, "static_permittivity_tensor": null, "electronic_permittivity_tensor": null, "born_charges_e": null, "infrared_active_frequencies_cm-1": null, "permittivity_that_each_adds": null, "other_optical_frequencies_cm-1": null, "highest_polar_longitudinal_frequency_cm-1": null}, "structure": {"cell": {"a": 2.997, "b": 10.918, "c": 4.344}, "sites": [["Cu", "4d", 0, 0.28, 0], ["Ge", "2a", 0, 0, 0.032], ["O", "2b", 0, 0.5, 0.3044], ["O", "4d", 0, 0.1342, 0.254]], "relaxed_in": "r²SCAN", "starting_structure": "a calculated one from the Open Quantum Materials Database"}, "ground_state": {"method": "r²SCAN", "program": "dft", "energy_above_hull_meV_per_atom": 200, "magnetic_order": "none"}, "notes_on_the_results": {"notes": ["No permittivity is given. In r²SCAN the crystal has no gap, so it screens a steady field completely.", "The crystal has no gap in r²SCAN, and a separate run found one of 1.30 eV in HSE06.", "The remaining notes are on the crystal's structure and ground state.", "Another structure of this formula, one built by analogy in space group P2_12_12_1, lies 30 meV per atom below the crystal."]}}